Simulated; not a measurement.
{"formula": "Sr3ScHf2As6", "space_group": "C2/m", "property": "optical response and colour of a metal", "method": {"name": "r²SCAN+rVV10", "program": "dft", "known_error": "In our tests on 21 metals, its reflectance near 633 nm missed the measured one by 4 percentage points in the median, but by 19 to 28 in copper, TiN and AuAl₂, and in an earlier test by 38 in VN."}, "notes": ["The spectrum is that of independent particles, without local fields or spin–orbit coupling. The free electrons' damping isn't calculated, but taken as 0.1 eV. The transitions between bands are smeared by 0.1 eV, and their lifetimes, which would smooth peaks and dips, are left out.", "A reflectance is a flat surface's at normal incidence, and the colour is that of its mirror reflection in daylight. They and ε are means over polarisations. The film is free-standing and has that mean ε, and the sunlight is AM1.5G. The sphere is far smaller than the wavelength, and a value for a range is a mean over photon energy.", "The lowest plasmon is taken as the first energy at which ε₁ rises through zero with an ε₂ under 2, or under 5 if that zero is sharp. The strongest peak of energy loss can lie far higher. Over 8 eV ε₁ often grazes zero, so the plasmon can be many eV wide, and another zero could have counted. Its energy hasn't been tested against measurement."], "structure": {"cell": {"a": 6.972, "b": 12.072, "c": 7.387, "beta": 108.33}, "sites": [["Sr", "2a", 0, 0, 0], ["Sr", "4g", 0, 0.3346, 0], ["Sc", "2d", 0, 0.5, 0.5], ["Hf", "4h", 0, 0.167, 0.5], ["As", "4i", 0.2324, 0, 0.7096], ["As", "8j", 0.2389, 0.3313, 0.7102]], "relaxed_in": "r²SCAN+rVV10", "starting_structure": "a calculated one from the Alexandria database"}, "values": {"unscreened_plasma_energy_of_free_electrons_eV": 2.62, "least_unscreened_plasma_energy_over_polarisations_eV": 2.01, "polarisation_of_plasmon_and_onset": "in the direction in which the crystal conducts best", "lowest_plasmon_eV": 15.25, "interband_onset_eV": null, "reflectance_percent": {"450 nm": 30, "550 nm": 40, "633 nm": 39, "650 nm": 39}, "permittivity_at_633_nm": {"ε1": 6.2, "ε2": 12}, "interband_ε2": {"0.5 eV": 15, "0.75 eV": 10, "1 eV": 5.7, "1.25 eV": 12, "1.5 eV": 12, "2 eV": 12, "3 eV": 5.9, "5 eV": 9.4}, "colour_CIELAB": {"L*": 69, "a*": -4, "b*": 11, "C*": 11}, "sunlight_absorbed_by_an_opaque_piece_percent": 62, "daylight_through_a_10_nm_film_percent": 38, "width_of_hyperbolic_range_eV": 0.0, "absorption_of_a_small_sphere_in_water_um2_per_um3": {"400 to 700 nm": 18, "700 to 1350 nm": 6.2}, "mean_interband_ε2_from_800_to_2500_nm": 11}, "ground_state": {"method": "r²SCAN+rVV10", "program": "dft", "energy_above_hull_meV_per_atom": 27, "magnetic_order": "none"}, "notes_on_the_results": {"notes": ["The free electrons' plasma energy is 2.62 eV (2.9 along a, 2.9 along b and 2.0 perpendicular to the ab plane). The plasmon is given for light polarised in the direction in which the crystal conducts best. That polarisation's ε₁ first rises through zero at 0.88 eV, but with an ε₂ of 8.8 that is too damped to count as a plasmon. The lowest zero that is sharp, or has little loss, is the plasmon at 15.25 eV.", "Up to 8 eV, the mean ε₂ of the transitions between bands has local peaks of 15 at 0.5 eV, 13 at 1.4 eV and 9.9 at 5.1 eV. For light polarised in the direction in which the crystal conducts best, the ε₂ of the transitions between bands is already over 1 at 0.3 eV, the lowest energy that is looked at, so no onset is given. A clear window, in which it stays under 1 just above the plasmon, is looked for only where the plasmon lies under 5 eV.", "At 633 nm, depending on the polarisation, the reflectance runs from 33 to 42%, a contrast of 9 points.", "Between 0.5 and 5 eV, a small sphere of it in water absorbs with its most prominent peak at 2.66 eV, where its cross-section for each volume is 26 μm² per μm³ and ε is 0.42 + 7.0i for the polarisation that absorbs most. By 5 eV that cross-section has risen further, to 40. The sphere's plasmon needs ε₁ near −3.5 and a small ε₂.", "From 5.35 eV to 6.76 eV, ε₁ is negative for one polarisation and positive for another, and that is the widest of several such stretches. But to count as hyperbolic it has to be larger in size than ε₂ in both, and no such range is 0.05 eV wide. Within that stretch it comes nearest at 5.87 eV, where ε is −1.3 + 7.9i along a and 1.3 + 7.9i perpendicular to the ab plane."]}, "run_times": {"this_property": ["r²SCAN+rVV10 single point with independent-particle optics (12 atoms, 192 k-points, 204 bands, k·p interpolation between the k-points): 89 s on 16 vCPUs (AMD EPYC)."]}}